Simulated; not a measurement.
{"formula": "Fe2C", "space_group": "Pnnm", "property": "surface energy and work function", "of": {"face": "(1 1 0)", "termination": "Fe, with Fe at 1.00 Å and 2 C at 1.30 Å beneath it as cut"}, "method": {"name": "r²SCAN on a slab", "program": "dft", "known_error": "In our r²SCAN tests on four faces of Fe and Ni, work functions were 0.25 to 1.0 eV too low, and Fe's mean surface energy matched measurement; other magnets' are untested."}, "notes": ["The slab was started in the crystal's magnetic order, and no other was tried at the face.", "The surface stress is rough: in our test on one face of a metal, it went from 0.8 to 1.9 N/m with the mesh and the thickness.", "The moments are sizes, for each element's outermost atoms, however deep those lie. Each is within a sphere whose radius is about 0.4 of its atom's shortest bond, so a change in that bond at the face changes the value by that alone.", "The cut breaks 55.9 Fe–Fe (2.59 to 2.78 Å) and 11.2 Fe–C (1.95 Å) bonds per nm², for the two new faces together.", "The slab is bare and stoichiometric. A learned potential (PET-OMat) chose its cut and starting positions, from which r²SCAN relaxed it. A reconstruction may have been missed, and no other thickness was tried.", "The remaining notes are on the crystal's structure and ground state.", "r²SCAN puts the magnetic metals Cr, Fe and Co too low in energy beside many of their compounds, so one that has been made can seem unstable, most of all where that element is among its competing phases.", "r²SCAN can give a metal moments that are too large, or that the real one lacks, and can choose the wrong order."], "caution": "The crystal's structure or ground state is in some doubt; see the notes after the results.", "structure": {"cell": {"a": 4.215, "b": 4.815, "c": 2.798}, "sites": [["Fe", "4g", 0.2492, 0.3419, 0], ["C", "2a", 0, 0, 0]], "relaxed_in": "r²SCAN", "starting_structure": "a calculated one from the Materials Project", "slab": {"atoms": 24, "thickness_A": 12.7, "surface_cell": {"a": 2.8, "b": 6.4, "gamma": 90.0}}}, "values": {"surface_energy_J_per_m2": 2.01, "work_function_eV": 4.15, "tensile_surface_stress_averaged_over_directions_N_per_m": 1.3, "outer_atoms_move_out_from_slab_middle_A": {"Fe": -0.04}, "moment_within_spheres_of_topmost_atoms_μB": {"Fe": 2.31}, "their_moment_within_spheres_in_the_crystal_μB": {"Fe": 1.94}}, "ground_state": {"method": "r²SCAN", "program": "dft", "energy_above_hull_meV_per_atom": 199, "magnetic_order": "ferromagnetic", "kind_of_order_is_decided_in_this_method": false}, "notes_on_the_results": {"notes": ["The remaining notes are on the crystal's structure and ground state.", "The magnetic order is undecided, since the lowest states are too close to rank with confidence."]}, "run_times": {"this_property": ["The learned potential PET-OMat, first guess at the structure, which DFT may not use (6 atoms): 9 s on 4 vCPUs (Intel Xeon).", "The learned potential PET-OMat, screening and relaxations of candidate slabs, 3 runs (at most 96 atoms): from 28 s (1 face) to 3.0 min (14 faces) on 16 vCPUs (Intel Xeon), summing to 4.1 min.", "r²SCAN relaxation in a fixed cell, 3 runs (spin-polarised, cell with vacuum): from 42 s (24 atoms, 78 k-points, 5 steps) to 57 s (30 atoms, 64 k-points, 5 steps) on 16 vCPUs (AMD EPYC), summing to 2.5 min.", "r²SCAN single point, 3 runs (spin-polarised): from 16 s (6 atoms, 3,640 k-points) to 1.7 min (30 atoms, 132 k-points, cell with vacuum) on 16 vCPUs (AMD EPYC), summing to 2.8 min.", "r²SCAN single point, 3 runs (spin-polarised): from 61 s (6 atoms, 3,780 k-points) to 2.1 min (24 atoms, 180 k-points, cell with vacuum) on 4 vCPUs, summing to 5.1 min.", "Together these used 2.8 vCPU-hours.", "These runs were for 3 cuts of its faces together."]}}